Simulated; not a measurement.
{"formula": "YPt2Zn", "space_group": "Pnma", "property": "electric field gradients and quadrupole couplings", "method": {"name": "r²SCAN", "program": "dft", "known_error": "These runs use's own PAW data, which differ from the ground state's."}, "notes": ["The gradients are for atoms at rest. Vzz is the tensor's principal value of largest size. A coupling is the size of eQVzz/h, for the isotope's tabulated quadrupole moment Q (Stone, IAEA, INDC(NDS)-0833, 2021).", "Spin–orbit coupling is left out, which can move the gradients at and beside Pt. In our tests it moved some heavy elements' by next to nothing, and Bi's in Bi₂Se₃ by over half.", "We haven't compared a gradient at Pt with measurement, so the known error doesn't cover it."], "caution": "Some of these results are doubtful; see the notes after them.", "values": {"sites": {"Y": {"Vzz_1e21_V_per_m2": -2.83, "asymmetry": 0.05}, "Pt": {"Vzz_1e21_V_per_m2": -13.9, "asymmetry": 0.6, "Vzz_axis": "at 16° to its shortest bond (to Zn)"}, "Zn": {"Vzz_1e21_V_per_m2": 5.43, "asymmetry": 0.27, "isotope": "67Zn", "quadrupole_coupling_size_MHz": 16.0, "highest_NQR_line_MHz": 4.73}}}, "structure": {"cell": {"a": 7.203, "b": 7.107, "c": 5.616}, "sites": [["Y", "4c", 0.0273, 0.25, 0.1427], ["Pt", "8d", 0.1874, 0.0486, 0.5841], ["Zn", "4c", 0.388, 0.25, 0.8535]], "relaxed_in": "r²SCAN", "starting_structure": "a calculated one from the Alexandria database"}, "ground_state": {"method": "r²SCAN", "program": "dft", "energy_above_hull_meV_per_atom": 60, "magnetic_order": "none"}, "notes_on_the_results": {"notes": ["By Löwdin's projections in the DFT code, Pt's d orbitals hold 9.20 electrons, and dxy + dx²−y² − (dxz + dyz)/2 − dz² is +0.01, with z along the axis of Vzz. These counts move charge from anions to cations, so they compare only between sites with like neighbours, and to about 0.03 electron. A positive imbalance makes Vzz more positive, but uneven p orbitals, which aren't counted, often outweigh it.", "The gradient at Pt is what is left of large parts that cancel.", "At Y and Zn, a coarser mesh of k-points may change the gradient by up to a quarter, or by 0.04 × 10²¹ V/m² where it is small."]}, "run_times": {"this_property": ["r²SCAN single point with electric field gradients (16 atoms, 672 k-points): 2.8 min on 4 vCPUs (Intel Xeon).", "r²SCAN single point with electric field gradients on a coarser k-mesh as a check (16 atoms, 300 k-points): 59 s on 4 vCPUs (Intel Xeon).", "r²SCAN single point (16 atoms, 300 k-points): 31 s on 16 vCPUs (Intel Xeon).", "Together these used 23 vCPU-minutes."]}}